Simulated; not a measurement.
{"molecule": "OsF6", "what": "The cross section and rate for the ionisation of osmium hexafluoride by electrons, with its polarisability, in the gas", "formula": "F6Os", "about": "Each species is calculated as one molecule in vacuum, in its lowest form found. Molecules are chosen to fill series, and some have never been made.", "series": ["The ions of MF6, in the gas", "The ions of OsFₙ, in the gas"], "method": {"structure": "The lowest form found of the neutral, a triplet, from starts that the learned potential OrbMol-v2 proposed. It was relaxed in ωB97X-D3(BJ), in PySCF.", "cross_section": "The binary-encounter-Bethe (BEB) model of Kim and Rudd (Phys. Rev. A 50, 3954), a formula with no fitted constant, on the binding and kinetic energies of Hartree–Fock orbitals from PySCF 2.15.1. Those are in def2-TZVP. The level with the largest share (76%) of the orbital that ωB97X-D3(BJ)'s ion lacks is moved to ωB97M-V's vertical ionisation energy, as is any that lies above that, and the others keep Hartree–Fock's energies, which are often too deep. The rates depend strongly on those levels, so they're rougher than the peak. It's the total over all the ions that a collision gives, but leaves out excitation followed by autoionisation. Orbitals of like energies are listed together. Atoms beyond Ne have that basis uncontracted, and SBKJC core potentials, after Huo and Kim (Chem. Phys. Lett. 319, 576). Ionisation from those cores is left out.", "on_G₀W₀'s_levels": "The same sum, on ωB97X-D3(BJ)'s orbitals in that basis, with their binding energies from PySCF's G₀W₀ (density-fitted, by analytic continuation), and with no level moved. Each estimates a band of the photoelectron spectrum, without spin–orbit coupling, though beyond about 20 eV a real band often breaks up into satellites. Levels that DFT puts deeper than 40 eV only keep DFT's energies, and are marked so. A level's make-up is Löwdin's, in the free atoms' orbitals. Each spin has levels of its own, which only roughly stand for the ion's multiplets.", "dipole_and_polarisability": "ωB97M-V without its VV10 term, in PySCF, with all electrons in x2c-TZVPPall and diffuse functions. The polarisability is the electronic part alone, from the dipole in small static fields."}, "checks_against_measurements": ["On 1 measured peak cross section of a transition metal's compound, BEB on Hartree–Fock's levels is off by 0.30 Å² (2.0%), but that is too few to judge. BEB on G₀W₀'s levels is off by 9.7%.", "The rates, and the cross sections away from the peak, aren't checked.", "On 23 measured first photoelectron bands of transition metals' compounds (mostly closed shells), G₀W₀ is off by a mean of 0.25 eV (2.6%) and at most 0.7 eV, which passes the limit of 5% that was set beforehand. Their deeper levels aren't checked.", "On 16 measured polarisabilities (of hydrides, halides, three metallocenes and OsO4), ωB97M-V is off by a mean of 0.31 Å³ (3.6%), which passes the limit of 6% that was set beforehand, as do its trends. It had no case like this one, so this counts as unchecked."], "doubts": ["Some of these results are doubtful; see the notes after them."], "vertical_ionisation_energy_eV": {"ωB97M-V": 12.74, "PBE0-D3(BJ)": 12.42, "r²SCAN-D4": 11.77, "B2GP-PLYP-D3(BJ)": 11.98}, "Hartree–Fock_orbitals_[binding_eV,kinetic_eV,electrons]": [[16.7, 90.0, 2, "moved to the ionisation energy"], [18.0, 89.9, 2], [18.5, 87.9, 6], [19.1, 89.3, 6], [19.4, 86.2, 3], [20.2, 82.8, 5], [20.7, 83.7, 2], [21.7, 72.0, 3], [21.9, 76.7, 1], [22.4, 67.9, 2], [23.4, 77.2, 3], [23.9, 75.3, 1], [24.6, 63.9, 2], [43.8, 108.6, 2], [44.5, 107.1, 6], [45.5, 102.8, 4], [70.0, 57.6, 2], [70.9, 57.6, 1], [74.4, 57.4, 3], [116.5, 43.7, 1], [119.5, 43.2, 1], [717.6, 1013.5, 12]], "BEB_cross_section_Å²": {"15 eV": 0.0857, "20 eV": 0.426, "30 eV": 2.9, "50 eV": 6.18, "70 eV": 7.76, "100 eV": 8.7, "200 eV": 8.42, "500 eV": 5.79, "1000 eV": 3.75}, "its_peak": {"eV": 130, "Å²": 8.88}, "BEB_rate_coefficient_for_Maxwellian_electrons_m³_per_s": {"kT = 2 eV": {"value": 1.3e-17, "with_the_methods'_highest_and_lowest_ionisation_energies": [1.3e-17, 2.1e-17]}, "kT = 3 eV": {"value": 2.1e-16, "with_the_methods'_highest_and_lowest_ionisation_energies": [2.1e-16, 2.8e-16]}, "kT = 5 eV": {"value": 2.8e-15, "with_the_methods'_highest_and_lowest_ionisation_energies": [2.8e-15, 3.2e-15]}, "kT = 10 eV": {"value": 2.8e-14, "with_the_methods'_highest_and_lowest_ionisation_energies": [2.8e-14, 2.9e-14]}}, "on_G₀W₀'s_levels": {"G₀W₀_levels_[binding_eV,kinetic_eV,electrons,make-up]": [[12.5, 88.9, 2, "52% F 2p, 46% Os 5d"], [15.2, 93.3, 3, "100% F 2p"], [15.8, 91.7, 5, "100% F 2p"], [16.1, 89.0, 7, "99% F 2p"], [16.4, 89.2, 3, "99% F 2p"], [17.2, 83.6, 6, "97% F 2p"], [18.6, 66.1, 2, "68% F 2p, 32% Os 5d"], [18.8, 78.4, 2, "86% F 2p"], [19.2, 64.8, 2, "62% F 2p, 37% Os 5d"], [19.7, 63.7, 2, "50% F 2p, 48% Os 5d"], [20.0, 78.0, 3, "64% F 2p, 28% Os 5d"], [20.3, 77.3, 1, "61% F 2p, 30% Os 5d"], [37.5, 109.5, 7, "96% F 2s"], [38.2, 103.4, 5, "84% F 2s"], [62.9, 57.2, 3, "97% Os 5p", "DFT's"], [64.5, 57.2, 3, "98% Os 5p", "DFT's"], [104.6, 43.9, 2, "98% Os 5s", "DFT's"], [675.6, 1012.9, 12, "100% F 1s", "DFT's"]], "BEB_cross_section_Å²": {"15 eV": 0.0979, "20 eV": 1.37, "30 eV": 4.88, "50 eV": 8.74, "70 eV": 10.4, "100 eV": 11.3, "200 eV": 10.6, "500 eV": 7.09, "1000 eV": 4.54}, "its_peak": {"eV": 117, "Å²": 11.4}, "BEB_rate_coefficient_for_Maxwellian_electrons_m³_per_s": {"kT = 2 eV": 2.9e-17, "kT = 3 eV": 4.8e-16, "kT = 5 eV": 5.6e-15, "kT = 10 eV": 4.6e-14}, "agreement": "Its first level, at 12.53 eV, is 1% below ωB97M-V's vertical ionisation energy without its spin–orbit shift. Its peak is 28% above that on Hartree–Fock's levels, and its rate at kT = 3 eV is 124% above theirs."}, "in_ωB97M-V": {"dipole_moment_D": 0.0, "mean_polarisability_Å³": 7.5}, "atoms_in_ωB97X-D3(BJ)_Å": "Os 0.000 0.000 0.000; F 0.651 -1.200 -1.217; F 1.207 1.227 -0.614; F -0.651 1.198 1.218; F 1.181 -0.586 1.275; F -1.211 -1.225 0.613; F -1.179 0.588 -1.275", "notes_on_the_results": {"doubts": ["ωB97M-V lies 0.31 eV outside the other functionals' range for the vertical ionisation energy, so the main value is unsure. In smaller compounds of transition metals where it did so, CCSD(T) usually lay towards the others."]}, "run_times": ["ωB97X-D3(BJ) relaxations of a neutral species, with its vibrations, and its single points in four functionals and with spin–orbit coupling, and its ions at that structure, its Hartree–Fock orbitals and its dipole in small fields, in PySCF (7 atoms): 2,053 s on 8 vCPUs (AMD EPYC).", "ωB97X-D3(BJ) single points of a neutral and its cation, with the neutral's Hartree–Fock orbitals and G0W0 levels, in PySCF (7 atoms): 112 s on 8 vCPUs (Intel Xeon)."]}